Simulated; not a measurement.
{"formula": "Al2SnO4F2", "space_group": "Pnma", "property": "relaxed structure and formation energy", "method": {"name": "r²SCAN", "program": "dft", "known_error": "On oxides and halides in our tests, it missed measured formation enthalpies by 0.07 eV per atom and volumes by 1% on average. Its competing phases and elements may have used any of our builds. Put on one zero, their energies agreed within 0.13 meV per atom in nine of ten, but about one magnetic run in fifty ended in another state."}, "notes": ["A learned potential took the relaxation's first steps, and DFT finished it. No distortion of lower symmetry was looked for, except any that an order of spins or orbitals brings, so the crystal may be unstable against one.", "The values with spin–orbit coupling rest on a further run, with no atom moved. All the others leave it out.", "The hull is built from a list of measured and predicted phases of these elements, in the same method. Most of those were relaxed by a learned potential and then loosely by DFT, which in a few left the potential's cell as it was.", "A label such as O1 counts that element's sites, in the structure's order.", "Our list of phases has no other structure of this formula, so none was compared.", "The gap in r²SCAN is typically 20 to 30% too narrow, by our tests."], "values": {"formation_energy_eV_per_atom": -2.923, "energy_above_hull_meV_per_atom": 72, "cohesive_energy_eV_per_atom": 5.54, "band_gap_eV": 3.76, "gap_is_direct": true, "least_direct_gap_eV": 3.76, "density_g_per_cm3": 4.53, "volume_Å3_per_atom": 11.19, "magnetic_order": "none", "formation_energy_with_spin_orbit_eV_per_atom": -2.921, "band_gap_with_spin_orbit_eV": 3.76, "least_direct_gap_with_spin_orbit_eV": 3.76, "dimensions_of_bonding": 3, "is_polar": false, "nearest_neighbours_Å": {"Al–O": 1.85, "Al–F": 1.87, "Sn–O": 1.92}, "neighbours": {"Al": "4 O (1 at 1.85, 1 at 1.88 and 2 at 1.89 Å) and 2 F at 1.87 and 1.89 Å [AlO₄F₂ octahedron, angles 77 to 97°]", "Sn": "4 O (1 at 1.92, 2 at 1.94 and 1 at 1.95 Å) [SnO₄ tetrahedron, angles 106 to 117°]", "O1": "2 Al at 1.89 Å and 1 Sn at 1.92 Å", "O2": "2 Al at 1.88 Å and 1 Sn at 1.95 Å", "O3": "2 Al at 1.85 and 1.89 Å and 1 Sn at 1.94 Å", "F": "2 Al at 1.87 and 1.89 Å (151° apart)"}, "shortest_distances_of_other_pairs_Å": {"Al–Al": 2.9, "Al–Sn": 3.34}, "lowest_mixture_of_other_formulas": [{"formula": "Al2O3", "space_group": "R-3c", "share_of_atoms": 0.37, "formation_energy_eV_per_atom": -3.308, "structure_is_from": "the Materials Project"}, {"formula": "SnO2", "space_group": "P4_2/mnm", "share_of_atoms": 0.333, "formation_energy_eV_per_atom": -1.869, "structure_is_from": "the Materials Project"}, {"formula": "AlF3", "space_group": "R-3c", "share_of_atoms": 0.296, "formation_energy_eV_per_atom": -3.87, "structure_is_from": "the Materials Project"}], "energy_above_that_mixture_meV_per_atom": 72}, "structure": {"cell": {"a": 9.38, "b": 8.683, "c": 4.948}, "sites": [["Al", "8d", 0.1293, 0.0812, 0.0737], ["Sn", "4c", 0.4385, 0.25, 0.9156], ["O", "4c", 0.0401, 0.25, 0.2464], ["O", "4c", 0.2309, 0.25, 0.9363], ["O", "8d", 0.0089, 0.5708, 0.2042], ["F", "8d", 0.2464, 0.5492, 0.8643]], "relaxed_in": "r²SCAN", "before_relaxation": {"source": "a calculated one from the Open Quantum Materials Database", "space_group": "Pnma", "cell": {"a": 9.255, "b": 8.609, "c": 4.85}, "sites": [["Al", "8d", 0.1305, 0.0806, 0.0725], ["Sn", "4c", 0.4421, 0.25, 0.9164], ["O", "4c", 0.0345, 0.25, 0.2285], ["O", "4c", 0.2312, 0.25, 0.9234], ["O", "8d", 0.0036, 0.5639, 0.2167], ["F", "8d", 0.2489, 0.558, 0.8798]]}}, "notes_on_the_results": {"notes": ["Through its 4 O and 2 F, Al shares edges with 2 Al, and corners with 2 Al (Al–F–Al 151°) and 4 Sn. Through its 4 O, Sn shares corners with 8 Al.", "The formation energy is relative to fcc Al, grey Sn, O₂ molecules and F₂ molecules.", "No moments survive from a start with parallel spins.", "The band gap is direct, at Γ."]}, "run_times": {"relaxation_and_ground_state": ["The learned potential PET-MAD, first guess at the structure, which DFT may not use (36 atoms): 14 s on 4 vCPUs (Intel Xeon).", "r²SCAN single point, 2 runs (36 atoms): 15 s (16 k-points) and 30 s (24 k-points, spin-polarised) on 4 vCPUs (AMD EPYC).", "r²SCAN single point (36 atoms, 108 k-points): 13 s on 16 vCPUs (AMD EPYC).", "r²SCAN relaxation (36 atoms, 24 k-points, 5 steps): 13 s on 16 vCPUs (AMD EPYC).", "r²SCAN single point with band energies (36 atoms, 24 k-points, bands at 54 k-points): 15 s on 16 vCPUs (AMD EPYC).", "r²SCAN single point with band energies (36 atoms, 24 k-points, bands at 4 k-points): 18 s on 4 vCPUs (AMD EPYC).", "r²SCAN+SOC single point with band energies (36 atoms, 16 k-points, bands at 12 k-points): 24 s on 16 vCPUs (Intel Xeon).", "Together these used 22 vCPU-minutes."]}}